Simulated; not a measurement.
{"formula": "Rh2Ga", "space_group": "I4/mmm", "property": "optical response and colour of a metal", "method": {"name": "r²SCAN", "program": "dft", "known_error": "In our tests on 21 metals, its reflectance near 633 nm missed the measured one by 4 percentage points in the median, but by 19 to 28 in copper, TiN and AuAl₂, and in an earlier test by 38 in VN."}, "notes": ["The spectrum is that of independent particles, without local fields or spin–orbit coupling. The free electrons' damping isn't calculated, but taken as 0.1 eV. The transitions between bands are smeared by 0.1 eV, and their lifetimes, which would smooth peaks and dips, are left out.", "A reflectance is a flat surface's at normal incidence, and the colour is that of its mirror reflection in daylight. They and ε are means over polarisations. The film is free-standing and has that mean ε, and the sunlight is AM1.5G. The sphere is far smaller than the wavelength, and a value for a range is a mean over photon energy.", "The lowest plasmon is taken as the first energy at which ε₁ rises through zero with an ε₂ under 2, or under 5 if that zero is sharp. The strongest peak of energy loss can lie far higher. Over 8 eV ε₁ often grazes zero, so the plasmon can be many eV wide, and another zero could have counted. Its energy hasn't been tested against measurement."], "caution": "The crystal's structure or ground state is in some doubt; see the notes after the results.", "structure": {"cell": {"a": 2.876, "c": 9.937}, "sites": [["Rh", "4e", 0, 0, 0.3452], ["Ga", "2a", 0, 0, 0]], "relaxed_in": "r²SCAN", "starting_structure": "a calculated one from the Alexandria database"}, "values": {"unscreened_plasma_energy_of_free_electrons_eV": 5.54, "least_unscreened_plasma_energy_over_polarisations_eV": 4.5, "polarisation_of_plasmon_and_onset": "across c", "lowest_plasmon_eV": 17.13, "interband_onset_eV": null, "reflectance_percent": {"450 nm": 55, "550 nm": 66, "633 nm": 63, "650 nm": 63}, "permittivity_at_633_nm": {"ε1": -3.0, "ε2": 26}, "interband_ε2": {"0.5 eV": 66, "0.75 eV": 46, "1 eV": 37, "1.25 eV": 29, "1.5 eV": 23, "2 eV": 26, "3 eV": 13, "5 eV": 6.4}, "plasmonic_quality_−ε1/ε2_at_633_nm": 0.12, "colour_CIELAB": {"L*": 84, "a*": -4, "b*": 8, "C*": 9}, "sunlight_absorbed_by_an_opaque_piece_percent": 35, "daylight_through_a_10_nm_film_percent": 19, "width_of_hyperbolic_range_eV": 0.0, "absorption_of_a_small_sphere_in_water_um2_per_um3": {"400 to 700 nm": 16, "700 to 1350 nm": 4.5}, "mean_interband_ε2_from_800_to_2500_nm": 39}, "ground_state": {"method": "r²SCAN", "program": "dft", "energy_above_hull_meV_per_atom": 78, "magnetic_order": "none"}, "notes_on_the_results": {"notes": ["The free electrons' plasma energy is 5.54 eV (6.0 across c and 4.5 along c). The plasmon is given for light polarised across c, where the crystal conducts best. That polarisation's ε₁ first rises through zero at 5.48 eV, but with an ε₂ of 4.8 that is too damped to count as a plasmon. With such a loss a zero counts only if its width is under a fifth of its energy, and this one's width is 3.02 eV. The lowest zero that is sharp, or has little loss, is the plasmon at 17.13 eV.", "For light polarised across c, the ε₂ of the transitions between bands is already over 1 at 0.3 eV, the lowest energy that is looked at, so no onset is given. A clear window, in which it stays under 1 just above the plasmon, is looked for only where the plasmon lies under 5 eV.", "At 633 nm, by axis, ε is −12 + 24i across c and 14 + 32i along c. Depending on the polarisation, it reflects 67% across c and 57% along c, a contrast of 10 points.", "The absorption of a small sphere of it in water has no strong, clear peak between 0.5 and 5 eV, but rises to 74 μm² per μm³ by 5 eV. The sphere's plasmon needs ε₁ near −3.5 and a small ε₂.", "From 5.49 eV to 6.96 eV, ε₁ is negative for one polarisation and positive for another, and that is the widest of several such stretches. But to count as hyperbolic it has to be larger in size than ε₂ in both, and no such range is 0.05 eV wide. Within that stretch it comes nearest at 6.44 eV, where ε is 1.6 + 4.4i across c and −1.6 + 4.9i along c.", "The remaining notes are on the crystal's structure and ground state.", "The crystal lies 78 meV per atom above another structure of this formula, one from Alexandria in space group Pnma."]}, "run_times": {"this_property": ["r²SCAN single point with independent-particle optics (3 atoms, 1,728 k-points, 49 bands, k·p interpolation between the k-points): 58 s on 4 vCPUs (Intel Xeon)."]}}